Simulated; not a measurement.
{"formula": "NaV2O5", "space_group": "Pmmn", "property": "Bader charges", "method": {"name": "r²SCAN+U (U = 1 eV on V), with Bader's analysis of the density", "program": "our DFT code", "known_error": "In our tests on over 100 crystals, our DFT code's and VASP's mean charges of an element differed by 0.01 e in the median, and by about 0.3 e at most, in perchlorates, where our DFT code's match a calculation with all the electrons."}, "notes": ["Sites are numbered by element in the order of the structure's list, and are given only where an element's atoms differ by 0.05 e or more.", "A Bader charge is not an oxidation state: in a salt it's usually smaller, and in an alloy it also counts how the atoms share the space.", "Our own script averages the atoms' charges, and gives any maximum of the density on a bond between two like atoms of a non-metal or metalloid to those atoms.", "The remaining notes are on the crystal's structure and ground state.", "r²SCAN+U can choose the wrong magnetic order, or give one to a crystal that really has none.", "A U can give moments to a compound with one d electron that really has none, as it does the metal SrVO₃, and VO₂, whose ions really pair."], "structure": {"origin_choice": 2, "cell": {"a": 3.591, "b": 11.263, "c": 4.814}, "sites": [["Na", "2a", 0.25, 0.25, 0.1385], ["V", "4e", 0.25, 0.5989, 0.3915], ["O", "2b", 0.25, 0.75, 0.519], ["O", "4e", 0.25, 0.0721, 0.4863], ["O", "4e", 0.25, 0.6162, 0.0596]], "relaxed_in": "r²SCAN+U (U = 1 eV on V)", "starting_structure": "a measured one from the Crystallography Open Database"}, "values": {"mean_charges_e": {"Na": 0.9, "V": 2.22, "O": -1.07}, "charges_of_unlike_sites_e": {"O1": -1.11, "O2": -1.2, "O3": -0.92}, "mean_basin_volumes_Å3": {"Na": 8.4, "V": 7.3, "O": 14.9}}, "ground_state": {"method": "r²SCAN+U", "program": "our DFT code", "energy_above_hull_meV_per_atom": 0, "magnetic_order": "antiferromagnetic"}, "run_times": {"this_property": ["Our DFT code, r²SCAN+U single point with Bader charges (32 atoms, 108 k-points, spin-polarised): 82 s on 16 vCPUs (AMD EPYC)."]}}